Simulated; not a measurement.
{"formula": "Sb2SeS2", "space_group": "Pnma", "property": "Seebeck coefficient against doping and temperature", "of": {"carriers": "electrons"}, "method": {"name": "Boltzmann equation at a constant relaxation time, on HSE06's bands with spin–orbit coupling, as our own script fitted them to its levels and r²SCAN's", "program": "The DFT code and BoltzTraP2 26.3.1", "known_error": "In our tests on 16 doped crystals with gaps under 1 eV in r²SCAN, it missed 66 measured coefficients by 20 μV/K in the median, and nine in ten by under 70. Our checks add no k-points between the lines that a note describes, so a value can occasionally be off by several times what they show, above all where many bands cross near an edge, as in a supercell."}, "notes": ["Each mass is that of one parabolic band with as many electrons and the same conductivity or Seebeck coefficient. Those are of the electrons alone, and count the undoped crystal's own among them.", "While one sign of carrier conducts, the coefficient depends on how the relaxation time changes with energy, and not on its length. The second set of values has scattering in proportion to the density of states, which in doped crystals missed measurements by more, nearly always falling short, and sometimes had the wrong sign.", "Doping only moves the Fermi level in the static crystal's bands, which is crude at 10²¹ per cm³. Phonon drag and polarons are left out, and whether the crystal can be so doped or so heated isn't calculated.", "The remaining notes are on the crystal's structure and ground state.", "Without spin–orbit coupling, a narrow gap in r²SCAN+rVV10 of a compound of Sb, Te, Hg or Tl can be too wide as well as too narrow."], "caution": "Some of these results are doubtful; see the notes after them.", "structure": {"cell": {"a": 8.658, "b": 5.49, "c": 11.823}, "sites": [["Sb", "4c", 0.138, 0.25, 0.2345], ["Sb", "4c", 0.1504, 0.25, 0.9054], ["Se", "4c", 0.3411, 0.25, 0.0732], ["S", "4c", 0.3635, 0.25, 0.7662], ["S", "4c", 0.4018, 0.25, 0.3962]], "relaxed_in": "r²SCAN+rVV10", "starting_structure": "a calculated one from the Alexandria database"}, "values": {"net_doping_per_cm3": [1e+18, 1e+19, 1e+20, 1e+21], "seebeck_coefficient_microvolt_per_K": {"300 K": [-503, -312, -165, -42], "600 K": [-638, -444, -257, -74], "900 K": [-328, -481, -295, -100]}, "seebeck_coefficient_with_scattering_by_density_of_states_microvolt_per_K": {"300 K": [-407, -214, -75, -49], "600 K": [-533, -350, -183, -73], "900 K": [null, -392, -246, -92]}, "seebeck_coefficient_by_axis_microvolt_per_K": {"a": {"300 K": [-473, -281, -124, -16], "600 K": [-575, -385, -198, -41], "900 K": [21, -407, -241, -68]}, "b": {"300 K": [-510, -318, -172, -44], "600 K": [-646, -451, -263, -76], "900 K": [-370, -487, -299, -101]}, "c": {"300 K": [-468, -276, null, -16], "600 K": [-585, -394, -210, -49], "900 K": [-116, -430, -256, -84]}}, "conductivity_over_relaxation_time_1e18_per_ohm_m_s": {"300 K": [0.1, 0.98, 8.9, 100], "600 K": [0.093, 0.93, 9.2, 93], "900 K": [0.18, 0.93, 9.1, 88]}, "conductivity_over_relaxation_time_by_axis_1e18_per_ohm_m_s": {"a": {"300 K": [0.026, 0.25, 1.9, 8.4], "600 K": [0.017, 0.16, 1.5, 7.7], "900 K": [0.039, 0.13, 1.2, 7.1]}, "b": {"300 K": [0.25, 2.5, 23, 280], "600 K": [0.25, 2.5, 25, 260], "900 K": [0.48, 2.5, 25, 250]}, "c": {"300 K": [0.024, 0.23, null, 9.6], "600 K": [0.016, 0.15, 1.4, 8.6], "900 K": [0.032, 0.12, 1.2, 8.1]}}, "undoped_seebeck_coefficient_microvolt_per_K": {"600 K": null, "900 K": -50}, "undoped_seebeck_coefficient_with_scattering_by_density_of_states_microvolt_per_K": {"600 K": 491, "900 K": 286}, "undoped_seebeck_coefficient_by_axis_microvolt_per_K": {"a": {"600 K": 404, "900 K": 266}, "b": {"600 K": null, "900 K": -103}, "c": {"600 K": null, "900 K": 152}}, "undoped_conductivity_over_relaxation_time_1e18_per_ohm_m_s": {"600 K": 0.0074, "900 K": 0.16}, "undoped_conductivity_over_relaxation_time_by_axis_1e18_per_ohm_m_s": {"a": {"600 K": 0.0027, "900 K": 0.046}, "b": {"600 K": 0.018, "900 K": 0.4}, "c": {"600 K": null, "900 K": 0.033}}, "undoped_carriers_of_each_sign_per_cm3": {"600 K": 3.5e+16, "900 K": 8.6e+17}, "fermi_level_above_the_conduction_band_bottom_eV": {"300 K": [-0.08, -0.02, 0.07, 0.24], "600 K": [-0.23, -0.11, 0.02, 0.24], "900 K": [-0.37, -0.23, -0.04, 0.23]}, "conductivity_mass_in_electron_masses": {"300 K": [0.28, 0.29, 0.32, 0.28], "600 K": [0.3, 0.3, 0.31, 0.3], "900 K": [0.31, 0.31, 0.31, 0.32]}, "seebeck_mass_in_electron_masses": {"300 K": [1.1, 1.1, 1.5, 1.4], "600 K": [1.6, 1.6, 1.7, 1.3], "900 K": [1.5, 1.5, 1.5, 1.2]}, "highest_power_factor_over_relaxation_time_1e10_W_per_m_K2_s": {"300 K": 42, "600 K": 86, "900 K": 120}, "doping_at_that_power_factor_per_cm3": {"300 K": 5e+20, "600 K": 4e+20, "900 K": 4e+20}, "seebeck_coefficient_at_that_power_factor_microvolt_per_K": {"300 K": -98, "600 K": -152, "900 K": -172}, "with_a_coefficient_of_at_least_100_microvolt_per_K": {"highest_power_factor_over_relaxation_time_1e10_W_per_m_K2_s": {"300 K": 42}, "doping_at_that_power_factor_per_cm3": {"300 K": 4e+20}, "seebeck_coefficient_at_that_power_factor_microvolt_per_K": {"300 K": -100}}, "gap_of_these_bands_eV": 0.73}, "ground_state": {"method": "r²SCAN+rVV10", "program": "dft", "energy_above_hull_meV_per_atom": 89, "magnetic_order": "none"}, "notes_on_the_results": {"notes": ["The bands are r²SCAN's, corrected by a fit to HSE06's own levels at 35 k-points. Near the edges the fit misses a point that is left out of it by about 3 meV, on average.", "The bands have a gap of 0.73 eV, against a gap of 0.53 eV in r²SCAN with spin–orbit coupling. HSE06 was made self-consistent on a thin k-mesh, which can widen a narrow gap by about 0.05 eV.", "Within 0.3 eV of their bottom, the conduction bands have minima at the zone-boundary point k = (0, 0.5, 0.5) (one valley, shared by 2 bands). Here k is in the reciprocal axes of the conventional cell. Valleys with a barrier of under 15 meV between them count as one. Where two bands cross, the interpolation can make the crossing look like a valley.", "The sums count the calculated bands' states within 1.2 eV of the band edges, with BoltzTraP2's limit on the Fermi function's argument (fd._FD_XMAX) set to 60. For the second set, our script finds the mean squared velocity at each energy in bins of 0.005 meV, on up to eight randomly shifted k-meshes.", "BoltzTraP2 interpolated the bands from 1,146 k-points that symmetry leaves distinct, and misses further points near the edges by about 4 meV. The crystal's lattice planes lie up to 11.8 Å apart, so each k-point near a band edge was put on a line of 16 across the zone, at right angles to those planes. As a check, the sums were repeated with lines of half as many, and with a Fourier series that is smoother from one line to the next, each time with other random shifts. That changes the given tables of Seebeck coefficients and conductivities by 5% or less, with a coefficient's size taken as at least 86 μV/K and at most 500. Any that it changes by over 5%, or doesn't give, is null, as is an axis's coefficient wherever its conductivity is. So is any mass or power factor that rests on one, or itself changes by over 10%, or whose best doping isn't settled.", "The undoped crystal's own electrons and holes change the coefficient by 10 μV/K or more up to 10¹⁹ per cm³ at 900 K, and the second set's often at heavier doping and lower temperature too. Those values hang on the gap, and on giving electrons and holes the same relaxation time.", "The undoped values hang on the gap, and the coefficient above all on the assumption that electrons and holes have the same relaxation time. At 900 K the two sets disagree even in its sign, so the bands alone don't settle it. At 600 K they hold only for a perfect crystal, since a real one's defects can outnumber so few carriers. At 300 K so few carriers cross the gap that they aren't given.", "The values without an axis are for grains of all orientations side by side. It can conduct under 5% as well along a and along c as it does at best, so the coefficient there is of little use, and a few carriers of the other sign can set it.", "The highest power factor is sought among the dopings of 10¹⁷ to 10²¹ per cm³ that give the coefficient the carriers' own sign, and leave the Fermi level within 0.5 eV of the gap. At 300 K its coefficient is under 100 μV/K in size, so the carriers' own conduction of heat would leave a poor thermoelectric.", "The remaining notes are on the crystal's structure and ground state.", "Another structure of this formula, one built by analogy with a form of Sb₂Te₂Se, in space group R-3m, whose strongest bonds, judged by their lengths, form layers, lies 13 meV per atom below the crystal."]}, "run_times": {"this_property": ["r²SCAN single point (20 atoms, 24 k-points): 18 s on 4 vCPUs (Intel Xeon 6975P-C).", "r²SCAN single point (20 atoms, 80 k-points): 13 s on 16 vCPUs (AMD EPYC).", "r²SCAN single point with band energies (20 atoms, 54 k-points, bands at 79 k-points): 18 s on 16 vCPUs (AMD EPYC).", "r²SCAN single point with band energies, 3 runs (20 atoms, 54 k-points): from 24 s (bands at 22 k-points) to 44 s (bands at 35 k-points) on 4 vCPUs, summing to 1.8 min.", "r²SCAN+SOC single point with band energies, 12 runs (20 atoms, 36 k-points): from 24 s (bands at 5 k-points) to 95 s (bands at 64 k-points) on 16 vCPUs (AMD EPYC), summing to 13 min.", "Gaussian-process model of a hybrid's correction to the bands, 3 runs: 3 to 4 s each on 4 vCPUs (AMD EPYC), summing to 10 s.", "HSE06+SOC single point with band energies, 5 runs (20 atoms, 8 k-points, bands at 6 k-points, light settings): 1.7 to 2.0 min each on 32 vCPUs (AMD EPYC), summing to 9.0 min.", "r²SCAN+SOC single point with band energies, 11 runs (20 atoms, 36 k-points): from 74 s to 5.5 min (both of those: bands at 62 k-points) on 16 vCPUs (Intel Xeon), summing to 29 min.", "BoltzTraP2, band interpolation and Boltzmann transport, 3 runs (20 atoms, 20 bands): from 37 s (880 irreducible k-points) to 47 s (1,146 irreducible k-points) on 4 vCPUs, summing to 2.1 min.", "BoltzTraP2, band interpolation and search for valleys (20 atoms, 20 bands, 473 irreducible k-points): 10 s on 4 vCPUs (AMD EPYC).", "Together these used 16 vCPU-hours."]}}